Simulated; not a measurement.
{"formula": "LiOH", "space_group": "P4/nmm", "property": "one free layer's structure and bands, and the energy to peel it off the crystal", "method": {"name": "r²SCAN+rVV10, with HSE06 for the gap that is marked so", "program": "dft", "known_error": "In our tests its exfoliation energies lay within the wide scatter of measurements for three crystals and 35% under the one measurement for a fourth, the gaps of 11 monolayers were on average a fifth narrower than tunnelling spectra give on a substrate (which itself narrows them), and the ionisation energies of three dichalcogenides were within 0.15 eV of the usual values on a substrate, so that with the narrow gaps their affinities came out 0.4 to 0.6 eV too large, while wide-gap BN's ionisation energy was 1.5 eV too small. Those tests were all without HSE06."}, "notes": ["The layer's values leave out spin–orbit coupling.", "The shortest contact between the crystal's layers is H–H.", "The layer was relaxed with about 14 Å of vacuum between its images, keeping its symmetry, and wasn't tested for distortions or unstable vibrations. Its cell is converged to about 0.3% by its stress, with any steps made between relaxations in fixed cells.", "The space group and the ground state are the bulk crystal's, as are the sizes of the errors in the later notes, though their warnings about the method hold for the layer too.", "The remaining notes are on the crystal's structure and ground state.", "A real form can lie above another if it is made at high pressure or temperature. DFT can also misrank two forms, as r²SCAN puts rutile above anatase, and hcp Co above bcc.", "The gap in r²SCAN+rVV10 is typically 20 to 30% too narrow, by our tests."], "caution": "Some of these results are doubtful; see the notes after them.", "structure": {"free_layer": {"layer_group_in_its_standard_setting": "p4/nmm", "cell": {"a": 3.518, "b": 3.518, "gamma": 90.0}, "columns": ["element", "x", "y", "height_Å"], "atoms": [["Li", 0.0, 0.5, 0.0], ["Li", 0.5, 0.0, 0.0], ["O", 0.5, 0.5, -0.839], ["O", 0.0, 0.0, 0.839], ["H", 0.5, 0.5, -1.797], ["H", 0.0, 0.0, 1.797]], "relaxed_in": "r²SCAN+rVV10"}, "bulk_crystal": {"origin_choice": 2, "cell": {"a": 3.497, "c": 4.17}, "sites": [["Li", "2a", 0.75, 0.25, 0], ["O", "2c", 0.25, 0.25, 0.2028], ["H", "2c", 0.25, 0.25, 0.4332]], "relaxed_in": "r²SCAN+rVV10", "starting_structure": "a measured one from the Crystallography Open Database"}}, "values": {"exfoliation_energy_meV_per_Å2": 20.1, "exfoliation_energy_meV_per_atom": 41, "layer_band_gap_eV": 4.69, "layer_gap_is_direct": true, "layer_valence_top_at": "Γ", "layer_conduction_bottom_at": "Γ", "layer_band_gap_hse06_eV": 5.46, "layer_ionisation_energy_eV": 5.44, "layer_electron_affinity_eV": 0.75, "layer_magnetic_order": "none", "layer_thickness_between_outermost_nuclei_Å": 3.59, "layer_strain_when_freed_percent": 0.6, "layer_spacing_in_the_crystal_Å": 4.17, "shortest_contact_between_layers_Å": 2.53}, "ground_state": {"method": "r²SCAN+rVV10", "program": "dft", "energy_above_hull_meV_per_atom": 7, "magnetic_order": "none"}, "notes_on_the_results": {"notes": ["In our tests on Mg(OH)₂ and LiOH, two hydroxides whose layers, like these, form no hydrogen bonds, r²SCAN+rVV10 gave about twice the RPA's exfoliation energy.", "Where the edges lie is less sure than the gap, since other valleys may come close.", "In HSE06, by the DFT code, at the same positions and without spin–orbit coupling, the layer's gap is 5.46 eV, direct or nearly so. The crystal's gap in HSE06 is 6.15 eV.", "The lowest empty level lies so near the vacuum's that it may be a diffuse state, which spreads out from the layer's faces. Its depth, and so the gap and the affinity, can depend much on the functional.", "The remaining notes are on the crystal's structure and ground state.", "The crystal lies 7 meV per atom above another structure of this formula, one from our own calculations in space group P4_2/mbc."]}, "run_times": {"this_property": ["r²SCAN+rVV10 single point, 4 runs (6 atoms): from 4 s to 6 s (both of those: 7×7×7 k-mesh) on 4 vCPUs (AMD EPYC), summing to 19 s.", "r²SCAN+rVV10 relaxation in a fixed cell, 3 runs (6 atoms, 49 k-points, cell with vacuum): from 7 s (5 steps) to 7 s (4 steps) on 4 vCPUs (AMD EPYC), summing to 21 s.", "r²SCAN+rVV10 single point with band energies, 2 runs (6 atoms, 49 k-points, cell with vacuum): 6 s (bands at 8 k-points) and 7 s (bands at 44 k-points) on 4 vCPUs (AMD EPYC).", "HSE06 single point with band energies (6 atoms, 36 k-points, bands at 1 k-point): 8 s on 16 vCPUs (AMD EPYC).", "HSE06 single point (6 atoms, 108 k-points): 6 s on 16 vCPUs (AMD EPYC).", "Together these used 7.3 vCPU-minutes."]}}